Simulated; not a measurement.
{"formula": "Rb2KRhF6", "space_group": "Fm-3m", "property": "effective masses", "method": {"name": "r²SCAN without spin–orbit coupling or phonons, as the bare bands' conductivity masses, averaged over each edge's carriers at 300 K", "program": "The DFT code and BoltzTraP2 26.3.1"}, "notes": ["The distance to the next band is the least at one k-point, among the states within 0.1 eV of the edge.", "Spin–orbit coupling splits a degenerate valence top, and in our tests on nine cubic crystals made the holes' density-of-states mass 1.8 times lighter.", "The remaining notes are on the crystal's structure and ground state.", "In our tests on compounds of Rh, Ir, Pd, Pt or Au with oxygen or a halogen, the gap in r²SCAN was typically 30 to 50% narrower than HSE06's, which may itself be too wide."], "caution": "Some of these results are doubtful; see the notes after them.", "values": {"electron_mass_mₑ": 3.7, "electron_density_of_states_mass_mₑ": 7.5, "effective_density_of_conduction_states_at_300_K_per_cm3": 5.1e+20, "conduction_bottom_at": "X", "distance_to_the_next_conduction_band_eV": 0.05, "hole_mass_mₑ": 21, "hole_density_of_states_mass_mₑ": 39, "effective_density_of_valence_states_at_300_K_per_cm3": 6.2e+21, "valence_top_at": "X", "distance_to_the_next_valence_band_eV": 0.0}, "structure": {"cell": {"a": 8.902}, "sites": [["Rb", "8c", 0.25, 0.25, 0.25], ["K", "4a", 0, 0, 0], ["Rh", "4b", 0.5, 0.5, 0.5], ["F", "24e", 0.2776, 0, 0]], "relaxed_in": "r²SCAN", "starting_structure": "a measured one from the Crystallography Open Database"}, "ground_state": {"method": "r²SCAN", "program": "dft", "energy_above_hull_meV_per_atom": 0, "magnetic_order": "none"}, "notes_on_the_results": {"notes": ["Two bands meet at the valence top."], "on_the_method": {"known_error": "We have no test on bands as narrow as its electrons' and holes', whose masses depend strongly on the functional, and whose real carriers often hop as small polarons."}}, "run_times": {"this_property": ["r²SCAN single point with band energies, 4 runs (10 atoms, 4×4×4 k-mesh): from 4 s (bands at 1 k-point) to 14 s (bands at 104 k-points) on 4 vCPUs (AMD EPYC), summing to 32 s.", "r²SCAN single point with band energies, 2 runs (10 atoms, 4×4×4 k-mesh, bands at 320 k-points): 10 s each on 16 vCPUs (AMD EPYC).", "BoltzTraP2, band interpolation and Boltzmann transport (10 atoms, 5 bands, 132 irreducible k-points): 5 s on 4 vCPUs (AMD EPYC).", "Together these used 7.8 vCPU-minutes."]}}